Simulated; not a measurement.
{"formula": "CsH6I3", "space_group": "P-1", "property": "relaxed structure and formation energy", "method": {"name": "r²SCAN+rVV10", "program": "dft"}, "notes": ["The values with spin–orbit coupling rest on a further run, with no atom moved. All the others leave it out.", "The hull is built from a list of measured and predicted phases of these elements, in the same method. Most of those were relaxed by a learned potential and then loosely by DFT, which in a few left the potential's cell as it was.", "The formation energy leaves out zero-point energy, which matters with so much hydrogen.", "A label such as Cs1 counts that element's sites, in the structure's order.", "The formation energy is relative to bcc Cs, H₂ molecules and solid I₂.", "The gap in r²SCAN+rVV10 is typically 20 to 30% too narrow, by our tests.", "With spin–orbit coupling a gap in r²SCAN+rVV10 is usually too narrow, so it needn't be nearer the real one than the gap without."], "values": {"formation_energy_eV_per_atom": -0.342, "energy_above_hull_meV_per_atom": 42, "cohesive_energy_eV_per_atom": 2.26, "band_gap_eV": 4.72, "gap_is_direct": false, "least_direct_gap_eV": 4.79, "density_g_per_cm3": 3.24, "volume_Å3_per_atom": 26.67, "magnetic_order": "none", "formation_energy_with_spin_orbit_eV_per_atom": -0.335, "band_gap_with_spin_orbit_eV": 4.46, "least_direct_gap_with_spin_orbit_eV": 4.55, "dimensions_of_bonding": 3, "is_polar": false, "nearest_neighbours_Å": {"H–H": 0.75, "H–I": 1.73, "Cs–H": 3.31}, "neighbours": {"Cs1 and Cs2": "4 H at 3.31 to 3.38 Å and 6 I at 3.81 to 3.89 Å", "H1 and H6": "1 I at 1.73 Å, facing 1 I at 2.19 Å (I–H···I 175°)", "H2, H3, H4 and H5": "1 H at 0.75 Å and 1 Cs at 3.31 to 3.38 Å", "I1 and I3": "1 H at 1.73 Å and 2 Cs at 3.85 to 3.89 Å (Cs–I–Cs 122°)", "I2": "2 H at 2.19 Å (bonded to other atoms) and 2 Cs at 3.81 and 3.82 Å (Cs–I–Cs 167°)"}, "lowest_mixture_of_other_formulas": [{"formula": "H2", "space_group": "I4/mmm", "share_of_atoms": 0.6, "formation_energy_eV_per_atom": -0.004, "structure_is_from": "the Materials Project"}, {"formula": "CsI3", "space_group": "Pnma", "share_of_atoms": 0.4, "formation_energy_eV_per_atom": -0.954, "structure_is_from": "the Materials Project"}], "energy_above_that_mixture_meV_per_atom": 42}, "structure": {"cell": {"a": 7.898, "b": 8.245, "c": 8.275, "alpha": 82.98, "beta": 86.87, "gamma": 86.93}, "sites": [["Cs", "1a", 0, 0, 0], ["Cs", "1h", 0.5, 0.5, 0.5], ["H", "2i", 0.0668, 0.4184, 0.2536], ["H", "2i", 0.1649, 0.7591, 0.4935], ["H", "2i", 0.2215, 0.8265, 0.461], ["H", "2i", 0.2761, 0.0356, 0.6728], ["H", "2i", 0.3331, 0.0026, 0.7395], ["H", "2i", 0.4329, 0.246, 0.081], ["I", "2i", 0.0907, 0.4269, 0.7668], ["I", "2i", 0.2503, 0.2096, 0.2902], ["I", "2i", 0.4107, 0.7344, 0.0744]], "relaxed_in": "r²SCAN+rVV10", "before_relaxation": {"source": "a calculated one from the Alexandria database", "space_group": "P-1", "cell": {"a": 8.181, "b": 8.558, "c": 8.701, "alpha": 84.06, "beta": 86.03, "gamma": 86.09}, "sites": [["Cs", "1a", 0, 0, 0], ["Cs", "1h", 0.5, 0.5, 0.5], ["H", "2i", 0.0676, 0.4263, 0.2474], ["H", "2i", 0.1575, 0.7774, 0.4864], ["H", "2i", 0.2154, 0.841, 0.4605], ["H", "2i", 0.2816, 0.0371, 0.659], ["H", "2i", 0.3416, 0.0134, 0.7203], ["H", "2i", 0.4315, 0.2509, 0.0731], ["I", "2i", 0.0881, 0.4233, 0.7611], ["I", "2i", 0.2525, 0.2274, 0.2701], ["I", "2i", 0.4155, 0.7403, 0.0793]]}}, "notes_on_the_results": {"notes": ["DFT reaches this structure both by itself and after a learned potential has taken the relaxation's first steps. No distortion of lower symmetry was looked for, except any that an order of spins or orbitals brings, so the crystal may be unstable against one.", "The crystal's structure is within 0.1 Å of space group C2/c.", "No other structure of this formula was found to lie lower.", "No moments survive from a start with parallel spins.", "The band gap is indirect, from Γ to a point near k = (−0.22, 0.27, 0.34). The least direct gap lies at a point near k = (−0.32, 0.05, 0.36). Here k is in the reciprocal axes of the conventional cell."], "on_the_method": {"known_error": "On compounds with a large volume per atom in our tests, it missed measured formation enthalpies by 0.06 eV per atom and volumes by 1.7% on average. Its competing phases and elements may have used any of our builds. Put on one zero, their energies agreed within 0.13 meV per atom in nine of ten, but about one magnetic run in fifty ended in another state."}}, "run_times": {"relaxation_and_ground_state": ["The learned potential PET-MAD, first guess at the structure, which DFT may not use (20 atoms): 14 s on 4 vCPUs (AMD EPYC).", "r²SCAN+rVV10 single point, 2 runs (20 atoms, 16 k-points, spin-polarised): 14 to 15 s each on 16 vCPUs (Intel Xeon).", "r²SCAN+rVV10 single point (20 atoms, 12 k-points): 10 s on 4 vCPUs (Intel Xeon).", "r²SCAN+rVV10 relaxation, 3 runs (20 atoms): from 12 s (12 k-points, 6 steps) to 34 s (16 k-points, 10 steps) on 16 vCPUs, summing to 61 s.", "r²SCAN+rVV10 single point with band energies, 3 runs (20 atoms, 3×3×3 k-mesh): from 11 s (bands at 71 k-points) to 25 s (bands at 45 k-points) on 16 vCPUs, summing to 49 s.", "r²SCAN+rVV10+SOC single point with band energies, 2 runs (20 atoms, 12 k-points): 22 s (bands at 15 k-points) and 42 s (with a search for the band edges over many further k-points) on 16 vCPUs (Intel Xeon).", "Together these used 56 vCPU-minutes."]}}